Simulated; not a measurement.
{"formula": "Rb2TaSeCl5", "space_group": "I4mm", "property": "effective masses", "method": {"name": "r²SCAN+rVV10 without spin–orbit coupling or phonons, as the bare bands' conductivity masses, averaged over each edge's carriers at 300 K", "program": "The DFT code and BoltzTraP2 26.3.1", "known_error": "In our tests against HSE06 with spin–orbit coupling, r²SCAN's mean masses were 8% off for the electrons of 12 semiconductors and 13% off for the holes of nine, which were mostly too light."}, "notes": ["A carrier's mass is the harmonic mean over directions.", "The distance to the next band is the least at one k-point, among the states within 0.1 eV of the edge.", "Spin–orbit coupling on its heavy atoms can change the masses markedly.", "Spin–orbit coupling splits a degenerate valence top, and can make the holes' density-of-states mass lighter.", "Values are capped at 50 mₑ. A heavier mass is only rough, and the interpolation's noise can make it far too light.", "Coordinates of k are in the reciprocal axes of the conventional cell.", "The remaining notes are on the crystal's structure and ground state.", "The gap of a halide in r²SCAN+rVV10 is typically 25 to 35% too narrow, by our tests.", "With spin–orbit coupling a gap in r²SCAN+rVV10 is usually too narrow, so it needn't be nearer the real one than the gap without."], "structure": {"cell": {"a": 7.017, "c": 10.267}, "sites": [["Rb", "4b", 0, 0.5, 0], ["Ta", "2a", 0, 0, 0.2285], ["Se", "2a", 0, 0, 0.001], ["Cl", "2a", 0, 0, 0.4804], ["Cl", "8c", 0.2404, 0.2404, 0.2529]], "relaxed_in": "r²SCAN+rVV10", "starting_structure": "a calculated one from the Alexandria database"}, "values": {"electron_mass_mₑ": 1.9, "electron_masses_by_direction_mₑ": {"in the ab plane": 1.3, "along c": "over 50"}, "electron_density_of_states_mass_mₑ": 3.9, "effective_density_of_conduction_states_at_300_K_per_cm3": 2e+20, "conduction_bottom_at": "zone-boundary point k = (0, 0, 1)", "distance_to_the_next_conduction_band_eV": 0.41, "hole_mass_mₑ": 1.5, "hole_masses_by_direction_mₑ": {"in the ab plane": 2.1, "along c": 0.91}, "hole_density_of_states_mass_mₑ": 2.7, "effective_density_of_valence_states_at_300_K_per_cm3": 1.1e+20, "valence_top_at": "Γ", "distance_to_the_next_valence_band_eV": 0.0}, "ground_state": {"method": "r²SCAN+rVV10", "program": "dft", "energy_above_hull_meV_per_atom": 0, "magnetic_order": "none"}, "notes_on_the_results": {"notes": ["Electrons, whose edge lies at the zone-boundary point k = (0, 0, 1): 1.30 mₑ in the ab plane and 210 along c, with a harmonic mean of 1.95. Their density-of-states mass, with all bands and valleys, is 3.93 mₑ. At the edge's own wavevector, the next band lies 1.06 eV higher. Among the states within 0.1 eV of the edge, that vertical distance falls to about 0.41 eV.", "Two bands meet at the valence top, to within 5 meV."]}, "run_times": {"this_property": ["r²SCAN+rVV10 single point with band energies (9 atoms, 75 k-points, bands at 27 k-points): 14 s on 4 vCPUs (Intel Xeon).", "r²SCAN+rVV10 single point with band energies, 4 runs (9 atoms, 75 k-points): from 14 s (bands at 157 k-points) to 41 s (bands at 320 k-points) on 16 vCPUs (Intel Xeon), summing to 99 s.", "BoltzTraP2, band interpolation and Boltzmann transport (9 atoms, 5 bands, 397 irreducible k-points): 4 s on 4 vCPUs (AMD EPYC).", "Together these used 28 vCPU-minutes."]}}